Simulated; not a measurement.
{"material": "amorphous C₈₆B₈H₆ at 3.199 g/cm³", "family": "covalent amorphous films", "design": {"base": "C", "second": "H", "second_percent": 6, "third": "B", "third_percent": 8, "fourth": null, "fourth_percent": 0, "packing": 98}, "nominal_atomic_percent": {"B": 8.0, "C": 86.0, "H": 6.0}, "method": "One cell of this glass, which learned potentials quenched from the melt and DFT then relaxed. One cell's values scatter about the glass's. Springs hindered gas molecules from forming while it was hot, and where there is Si they also hinder any O from bonding to C or H. The density is an input. So fast a quench leaves far more dangling bonds than a real film has, and the composition may really crystallise or unmix. VASP then calculated the cells in r²SCAN+rVV10 at one k-point, without spin. A cell counts as relaxed if no force is over 0.15 eV/Å. A learned potential proposes how the ions follow a strain or a field, and directions in which it slides are pinned. That can leave one cell's modulus a fifth too high. The moduli are Voigt's averages, an upper bound. Neighbours are counted within 0.4 Å of the sum of their covalent radii but not across four-membered rings, and their means are over the atoms other than hydrogen. The mean bond length averages each kind of bond's median, and leaves out bonds to hydrogen. The formation energy is from the elements' crystals and molecules, whose runs had their own cutoff and k-meshes, with no correction. The electrons' responses are plain r²SCAN's. The spectrum is of independent electrons on a finer mesh, with the empty bands raised by HSE06's shift. The index is at 633 nm, from ε∞ in a finite field, with that spectrum's dispersion. A defect's absorption can pull a cell's index below √ε∞.", "check_against_measurements": {"summary": "Against measurements on deposited films, at their measured densities, this method's mean error, and its root-mean-square error in a change, were: Young's modulus 15% high and 31% (9 cases, and 4 with no value); index 31% high and 76% (10 cases, and 7 with no value); dielectric constant κ 4% low and 23% (13 cases, and 1 with no value). Over amorphous materials of all sorts, they were 1% high and 2% for 50 bond lengths, and 1% high and 13% for 53 coordination numbers. The index did no better than predicting no change. No formation energy or thermal conductivity was compared.", "properties": {"Young's modulus": {"bar": "missed, with an error in a change of 31%, against a bar of 22% and 143% for predicting no change", "least_change_taken_as_resolved": "37%"}, "dielectric constant κ": {"bar": "missed, with an error in a change of 23%, against a bar of 15% and 40% for predicting no change", "least_change_taken_as_resolved": "27%"}, "mean bond length": {"bar": "missed, with an error in a change of 2.7% among films, against a bar of 2% and 22% for predicting no change", "least_change_taken_as_resolved": "4%"}, "mean coordination number": {"bar": "missed, with an error in a change of 13% (15% among films), against a bar of 10% and 69% for predicting no change", "least_change_taken_as_resolved": "17%"}}, "failed": {"refractive index": "an error in a change of 76%, against a bar of 3.5% and 18% for predicting no change"}}, "atoms_in_the_cell": {"B": 8, "C": 89, "H": 6}, "density_g_per_cm3": 3.199, "mean_coordination": 3.856, "mean_bond_length_angstrom": 1.529, "formation_energy_ev_per_atom": 0.534, "pressure_gpa": 25.685, "failures": ["It gave no elastic constants. The learned potential, which proposes the ions' moves, kept sliding into other minima."], "structure_from_the_learned_potential": {"cubic_cell_side_angstrom": 8.448, "positions_angstrom": {"B": [[4.743, 2.727, 1.32], [5.917, 1.429, 7.004], [3.709, 7.464, 7.74], [0.526, 0.654, 1.199], [7.036, 6.639, 3.288], [4.338, 4.748, 8.444], [3.377, 2.799, 5.106], [0.132, 8.349, 4.313]], "C": [[0.256, 5.589, 7.487], [6.234, 3.05, 3.091], [3.994, 7.982, 6.161], [1.341, 4.088, 2.066], [2.637, 0.123, 4.281], [1.053, 1.966, 3.381], [0.193, 6.049, 2.89], [3.391, 1.961, 7.513], [4.729, 6.411, 0.043], [5.071, 0.011, 3.525], [1.867, 6.407, 1.034], [2.896, 4.309, 0.117], [4.142, 5.544, 5.387], [1.832, 0.179, 2.125], [0.438, 4.081, 4.357], [7.863, 6.486, 6.619], [1.192, 2.926, 8.352], [0.123, 6.198, 5.34], [3.063, 3.405, 3.786], [0.656, 4.751, 3.179], [2.695, 0.368, 5.736], [5.98, 0.38, 2.397], [6.479, 5.971, 6.649], [7.463, 2.184, 4.972], [2.124, 2.935, 2.717], [3.142, 6.623, 3.027], [3.436, 0.606, 8.215], [6.653, 4.586, 6.041], [2.43, 4.607, 7.123], [5.648, 3.921, 5.186], [2.623, 6.976, 4.459], [4.656, 7.047, 3.667], [2.646, 2.807, 0.212], [6.375, 2.954, 4.395], [5.447, 1.04, 1.187], [0.349, 6.428, 1.395], [0.452, 1.619, 8.262], [2.653, 1.807, 6.102], [8.311, 5.313, 0.504], [7.306, 2.169, 6.457], [4.086, 4.31, 3.246], [4.61, 5.748, 1.33], [8.274, 6.858, 4.1], [5.859, 0.342, 4.776], [0.402, 3.831, 0.85], [7.693, 7.84, 6.991], [2.33, 7.294, 2.051], [3.766, 0.733, 3.468], [8.238, 4.775, 5.391], [4.101, 0.679, 0.975], [0.338, 0.16, 6.508], [6.784, 5.248, 0.577], [2.208, 6.884, 8.079], [7.242, 0.777, 4.471], [7.581, 1.746, 0.324], [6.182, 6.384, 8.159], [3.504, 5.365, 2.287], [5.249, 3.784, 2.405], [7.075, 7.853, 2.303], [5.263, 0.364, 5.991], [1.407, 0.538, 3.588], [6.45, 0.851, 0.069], [3.664, 4.62, 6.251], [0.238, 1.534, 6.775], [3.963, 6.911, 5.079], [0.54, 2.648, 4.635], [0.101, 4.304, 6.778], [8.009, 7.745, 1.123], [5.794, 5.175, 1.891], [4.764, 2.573, 7.209], [1.464, 8.064, 6.047], [2.344, 4.999, 1.372], [3.198, 0.912, 2.076], [8.287, 1.676, 2.461], [3.078, 2.38, 1.614], [1.3, 3.545, 6.955], [4.981, 4.944, 4.344], [1.548, 6.641, 5.661], [4.5, 3.396, 5.988], [5.691, 5.967, 3.508], [6.6, 3.833, 8.415], [7.479, 3.079, 0.895], [5.169, 3.45, 8.361], [7.339, 0.708, 3.017], [1.722, 5.918, 7.086], [7.068, 7.821, 8.363], [7.403, 2.879, 2.31], [7.246, 3.629, 7.028], [1.253, 2.363, 6.047]], "H": [[5.891, 6.585, 5.989], [6.826, 8.171, 6.421], [7.871, 3.755, 2.745], [3.964, 1.734, 3.837], [2.398, 0.526, 0.017], [1.552, 7.724, 8.0]]}}, "structure_relaxed_by_dft": {"cubic_cell_side_angstrom": 8.448, "positions_angstrom": {"B": [[4.716, 2.738, 1.313], [5.939, 1.414, 7.029], [3.697, 7.484, 7.73], [0.53, 0.604, 1.141], [7.002, 6.685, 3.327], [4.339, 4.683, 8.431], [3.37, 2.809, 5.126], [0.158, 8.346, 4.394]], "C": [[0.26, 5.584, 7.492], [6.215, 3.047, 3.104], [3.981, 8.0, 6.169], [1.359, 4.091, 2.057], [2.643, 0.139, 4.275], [1.046, 1.966, 3.36], [0.267, 6.055, 2.91], [3.387, 1.95, 7.502], [4.753, 6.508, 0.085], [5.066, 0.023, 3.519], [1.874, 6.418, 1.019], [2.901, 4.302, 0.118], [4.138, 5.541, 5.38], [1.779, 0.181, 2.121], [0.486, 4.08, 4.38], [7.866, 6.479, 6.623], [1.205, 2.923, 8.349], [0.122, 6.189, 5.347], [3.018, 3.446, 3.787], [0.715, 4.776, 3.182], [2.689, 0.381, 5.72], [5.985, 0.39, 2.396], [6.48, 5.961, 6.648], [7.464, 2.183, 4.976], [2.13, 2.924, 2.699], [3.155, 6.649, 3.024], [3.4, 0.62, 8.213], [6.67, 4.573, 6.027], [2.429, 4.605, 7.126], [5.645, 3.916, 5.183], [2.616, 6.976, 4.456], [4.615, 7.065, 3.637], [2.648, 2.8, 0.204], [6.361, 2.945, 4.402], [5.455, 0.998, 1.172], [0.362, 6.43, 1.397], [0.492, 1.602, 8.273], [2.643, 1.819, 6.1], [8.325, 5.309, 0.51], [7.302, 2.164, 6.472], [4.073, 4.328, 3.241], [4.605, 5.771, 1.306], [8.254, 6.859, 4.115], [5.856, 0.326, 4.782], [0.415, 3.835, 0.854], [7.692, 7.833, 6.999], [2.322, 7.321, 2.036], [3.762, 0.747, 3.455], [8.237, 4.768, 5.394], [4.118, 0.639, 0.96], [0.326, 0.16, 6.511], [6.79, 5.234, 0.573], [2.216, 6.894, 8.065], [7.265, 0.769, 4.474], [7.65, 1.698, 0.446], [6.192, 6.372, 8.151], [3.496, 5.384, 2.289], [5.216, 3.765, 2.403], [7.089, 7.851, 2.316], [5.272, 0.356, 5.999], [1.403, 0.545, 3.59], [6.462, 0.831, 0.075], [3.658, 4.605, 6.252], [0.222, 1.537, 6.797], [3.955, 6.918, 5.079], [0.528, 2.643, 4.631], [0.097, 4.301, 6.792], [8.008, 7.724, 1.121], [5.784, 5.146, 1.862], [4.772, 2.537, 7.202], [1.438, 8.069, 6.007], [2.366, 5.004, 1.364], [3.196, 0.883, 2.061], [8.242, 1.706, 2.463], [3.074, 2.359, 1.598], [1.297, 3.54, 6.957], [4.974, 4.943, 4.332], [1.544, 6.625, 5.662], [4.513, 3.372, 5.981], [5.677, 5.966, 3.454], [6.623, 3.816, 8.417], [7.505, 3.084, 0.905], [5.183, 3.43, 8.357], [7.301, 0.73, 3.008], [1.724, 5.915, 7.083], [7.078, 7.817, 8.36], [7.397, 2.935, 2.33], [7.247, 3.621, 7.035], [1.24, 2.359, 6.051]], "H": [[5.892, 6.583, 5.99], [6.849, 8.161, 6.411], [7.859, 3.804, 2.752], [3.969, 1.755, 3.834], [2.367, 0.552, 0.039], [1.532, 7.721, 7.982]]}}, "run_times": ["melt and quenches on learned NEPs in LAMMPS, and an anneal on PET-MAD-S 1.6, 6 runs (101 to 107 atoms): 6,549 to 6,856 s each on 4 vCPUs (AMD EPYC).", "r²SCAN+rVV10 relaxation in VASP, 6 runs (101 to 107 atoms): 243 to 793 s each on 16 vCPUs (AMD EPYC, Intel Xeon).", "r²SCAN response to a field in VASP, 4 runs (101 to 102 atoms): 374 to 1,227 s each on 16 vCPUs (AMD EPYC, Intel Xeon).", "r²SCAN+rVV10 force constants in VASP, 2 runs (101 to 102 atoms): 456 to 496 s each on 16 vCPUs (AMD EPYC).", "r²SCAN+rVV10 elastic constants in VASP, 5 runs (101 to 107 atoms): 485 to 866 s each on 16 vCPUs (AMD EPYC, Intel Xeon).", "HSE06 levels in VASP, 4 runs (101 to 102 atoms): 43 to 85 s each on 16 vCPUs (AMD EPYC, Intel Xeon).", "r²SCAN optical spectrum in VASP, 4 runs (101 to 102 atoms): 158 to 276 s each on 16 vCPUs (AMD EPYC, Intel Xeon).", "r²SCAN+rVV10 force constants in VASP, with no result, 2 runs: 312 to 331 s each on 16 vCPUs (Intel Xeon).", "r²SCAN+rVV10 elastic constants in VASP, with no result: 475 s on 16 vCPUs (AMD EPYC)."]}